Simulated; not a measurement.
{"formula": "AcNpN2F", "space_group": "P4/nmm", "property": "band gap", "method": {"name": "HSE06, without phonons or spin–orbit coupling", "program": "dft", "known_error": "In our tests HSE06 left no gap in two magnets that are measured to have one of about 1 eV or more."}, "notes": ["The calculation keeps the crystal's symmetry, so it could miss a gap that needs orbitals or charges to order, or atoms to pair.", "The remaining notes are on the crystal's structure and ground state.", "A partly filled 5f shell has several states in r²SCAN, and a calculation can end in one that is up to 0.1 eV per atom above the lowest, with another gap and another ranking of the magnetic orders.", "The ground state's moments on neptunium are the spins alone, without the orbital moments that spin–orbit coupling brings. The real moments on neptunium, and their order, may be quite different, or they may vanish.", "r²SCAN can give a metal moments that are too large, or that the real one lacks, and can choose the wrong order."], "caution": "Some of these results are doubtful; see the notes after them.", "values": {"band_gap_eV": 0.0}, "structure": {"origin_choice": 2, "cell": {"a": 3.697, "c": 11.836}, "sites": [["Ac", "2c", 0.25, 0.25, 0.154], ["Np", "2c", 0.25, 0.25, 0.6016], ["N", "2c", 0.25, 0.25, 0.4114], ["N", "2c", 0.25, 0.25, 0.7769], ["F", "2a", 0.75, 0.25, 0]], "relaxed_in": "r²SCAN", "starting_structure": "a calculated one from the Alexandria database"}, "ground_state": {"method": "r²SCAN", "program": "dft", "energy_above_hull_meV_per_atom": 25, "band_gap_eV": 0.0, "band_gap_with_spin_orbit_eV": 0.0, "magnetic_order": "ferromagnetic", "kind_of_order_is_decided_in_this_method": false}, "notes_on_the_results": {"notes": ["It isn't counted as a half-metal in HSE06: the minority spin has a gap of 1.48 eV, but the Fermi level lies at or beyond its upper edge.", "HSE06's state is the lower of two that were found with the d or f orbitals filled differently, by 93 meV per atom.", "The remaining notes are on the crystal's structure and ground state.", "The magnetic order is undecided, since the lowest states are too close to rank with confidence.", "r²SCAN puts the filled 5f levels of neptunium too high and the empty ones too low, which can close a gap, and then makes its magnetic order unreliable. Such salts are usually insulators, so the real crystal may well have a gap.", "Spin–orbit coupling takes the ground state's density of states at the Fermi level from 0.13 to 0.18 per eV per atom."]}, "run_times": {"this_property": ["HSE06 single point with band energies, 2 runs (10 atoms, 150 k-points, bands at 7 k-points, spin-polarised): 9.8 to 14 min each on 32 vCPUs (Intel Xeon).", "PBEsol+U single point, 4 runs (10 atoms, 16 k-points, spin-polarised): 14 to 19 s each on 4 vCPUs (Intel Xeon), summing to 69 s.", "PBEsol+U search for the lowest filling of the orbitals (10 atoms, 16 k-points, spin-polarised, light settings): 25 s on 4 vCPUs (Intel Xeon).", "Together these used 13 vCPU-hours."]}}